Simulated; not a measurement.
{"formula": "Ti4RhCu", "space_group": "Cmmm", "property": "orbital make-up of the electronic states", "method": {"name": "r²SCAN, with Löwdin's projections of the states", "program": "our DFT code", "known_error": "In our tests on 61 crystals, our DFT code and VASP agreed within 0.05 eV on a centre and 1 point on a share nine times in ten, but another choice of orbitals often changes a share by 10 to 60% of itself, and typically moves a centre by 0.1 eV, or by 0.3 for an early metal's d and 0.7 for a metal's p."}, "notes": ["Our DFT code projects the states on free atoms' orbitals, made orthogonal by Löwdin's method, and our own script averages over energy, so counts and shares are approximate.", "A shell's centre is the mean energy of the middle 80% of its filled states, over all its element's atoms, and its marks are the means around their 10% and 90% points. Its count includes its share of the bonds, so a formally empty shell has one too.", "Energies are from the Fermi level, and states are counted down to −12 eV, or −17 for Ti 3d. A shell may have gaps between its marks, so its centre is a mean and needn't be a level. Weight in a distant band can pull a mark far out, and the centre too.", "Densities of states are of both spins, and are converged to about 5%, except beside narrow peaks and in dips. Those at the Fermi level are averaged over about 0.1 eV, so beside a steep edge they take in its tail.", "The rest of the states lies in shells that aren't named, such as most elements' outer s, or in no orbital, as between the atoms. Most metals' empty p shells aren't projected on, so their neighbours' counts and shares take in part of that weight."], "values": {"filled_shells": {"Ti 3d": {"electrons_per_atom": 2.9, "centre_eV": -1.57, "lower_mark_eV": -3.9, "upper_mark_eV": -0.4}, "Rh 4d": {"electrons_per_atom": 8.4, "centre_eV": -3.43, "lower_mark_eV": -4.4, "upper_mark_eV": -1.9}, "Cu 3d": {"electrons_per_atom": 9.7, "centre_eV": -3.63, "lower_mark_eV": -4.3, "upper_mark_eV": -2.5}}, "states_at_the_fermi_level_per_eV_per_atom": 0.46, "mean_states_per_eV_per_atom_in_ranges_from_the_fermi_level": {"−1.5 to 0 eV": 1.05, "−0.3 to 0 eV": 0.57, "0 to 0.3 eV": 0.52, "0 to 1.5 eV": 1.32}, "shares_at_the_fermi_level_percent": {"Ti 3d": 67, "Rh 4d": 11, "Cu 3d": 3, "the rest": 20}, "states_at_the_fermi_level_per_eV_per_atom_of_its_element": {"Ti 3d": 0.46, "Rh 4d": 0.29, "Cu 3d": 0.082}}, "structure": {"cell": {"a": 4.285, "b": 9.948, "c": 4.283}, "sites": [["Ti", "4i", 0, 0.3394, 0], ["Ti", "4j", 0, 0.1605, 0.5], ["Rh", "2a", 0, 0, 0], ["Cu", "2c", 0.5, 0, 0.5]], "relaxed_in": "r²SCAN", "starting_structure": "a calculated one from the Open Quantum Materials Database"}, "ground_state": {"method": "r²SCAN", "program": "our DFT code", "energy_above_hull_meV_per_atom": 16, "magnetic_order": "none"}, "notes_on_the_results": {"notes": ["Within 1.5 eV of the Fermi level the density of states, per eV and atom and averaged over about 0.1 eV, is highest (2.54) at −0.85 eV. It stays above half of that from −1.03 to −0.68 eV. Within 1.5 eV of the Fermi level it is lowest (0.43) at +0.05 eV."]}, "run_times": {"this_property": ["Our DFT code, r²SCAN single point with density of states (6 atoms, 648 k-points, 4,335-point k-mesh for the density of states): 17 s on 16 vCPUs (AMD EPYC)."]}}